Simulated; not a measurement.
{"formula": "Be", "space_group": "P6_3/mmc", "property": "the elastic constants, and the bulk, shear and Young's moduli", "method": {"name": "small strains, starting from the crystal as relaxed in optB86b-vdW", "program": "VASP 6.6.1", "run_in": "optB86b-vdW", "as_run": ["VASP strained the relaxed crystal, in optB86b-vdW."], "in_general": "The cell is strained slightly along each independent direction, its atoms are relaxed, and the elastic constants are read from the stresses, in the ground state's own method and magnetic order. The moduli are Hill's means for a dense polycrystal at 0 K. They say how a perfect crystal gives at first, and nothing of when it yields or breaks. Our DFT code, VASP or ABINIT gives the forces and stresses, and our own scripts fit the constants to them. Outside our DFT code they also relax the atoms, and they correct VASP's stress for its cutoff."}, "notes": ["VASP strained the relaxed crystal, in optB86b-vdW."], "values": {"bulk_modulus_in_GPa": 121, "shear_modulus_in_GPa": 157, "Young's_modulus_in_GPa": 328}, "structure": {"cell": {"a": 2.265, "c": 3.555}, "sites": [["Be", "2c", "1/3", "2/3", 0.25]], "relaxed_in": "optB86b-vdW", "starting_structure": "a measured one from the Crystallography Open Database"}, "notes_on_the_results": {"notes": ["Elastic constants in GPa (atoms relaxed under strains of about 2%, x along a and y in the plane of a and b): C₁₁ = 306, C₁₂ = 24.6, C₁₃ = 12.9, C₃₃ = 381, C₄₄ = 167.", "A polycrystal, by Hill's mean: bulk modulus 121 GPa, shear modulus 157 GPa, Young's modulus 328 GPa, Poisson's ratio 0.05."]}, "run_times": {"this_calculation": ["The learned potential PET-OMat, finite-difference Hessian to precondition DFT's relaxation, 4 runs (2 atoms): 1 to 12 s each on 4 vCPUs, summing to 26 s.", "VASP, optB86b-vdW relaxation in a fixed cell for the elastic constants, 4 runs (2 atoms, 29,808 k-points): from 29 s (1 step) to 3.7 min (3 steps) on 16 vCPUs, summing to 8.1 min.", "Together these used 2.2 vCPU-hours."]}}